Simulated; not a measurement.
{"step": "Al(N(CH3)2)Cl* → Al(N(CH3)2)* + Cl*", "face": "Ni₂Al₃(10-11)", "about": "Part of a network of reactions for the thermal atomic layer deposition of Ni2Al3 on itself. The slab was cut from the crystal at rev-vdW-DF2's lattice (a = 4.023, c = 4.895 Å), and is 8.5 Å thick, with its lowest 56% of atoms held and Al outermost. In rev-vdW-DF2 it had the lowest surface energy of 27 endings of 9 low-index faces that aren't polar, each in its smallest cell, at chemical potentials midway between those of the film's equilibria with its two neighbouring solids. In rev-vdW-DF2's tests of this slab with Cl, CO and an adatom, a finer k-mesh than the energies' moved an energy of adsorption by up to 0.01 eV (0.9%), a wider cell (where the site was the same) by 0.01 eV (0.9%), and more held layers by 0.04 eV (2.9%), where the percentages are of those energies' mean size.", "method": "Plane-wave PAW DFT in our DFT code. rev-vdW-DF2 made the structures and vibrations, from starts that learned potentials proposed, and r²SCAN+rVV10, optB88-vdW and RPBE are single points on those structures. optB88-vdW is close kin to rev-vdW-DF2, so their agreement shows little, and RPBE has no dispersion, so it binds large fragments too weakly. A star marks what is adsorbed. Each fragment is alone in its cell on a clean face, where a film that grows is crowded and rough. Energies are electronic, with no zero-point energy unless they say so. The slab is Al60Ni30, with its lowest 50 atoms held, in a cell of 1.21 nm² by 27.5 Å, with a dipole correction. Its k-mesh is 2×2 shifted for structures and 3×3 for energies, which are extrapolated from a Gaussian smearing of 0.2 eV. Each energy had a search for lower electronic states. rev-vdW-DF2's also tested for a magnet, and the other methods have spin only where it found one. Wavenumbers are with the slab held still, so by the reduced mass the stretch of a bond to one of its atoms is too low, by up to about half where that atom is much the lighter. Reactants and products are each at their lowest found, and apart, from runs that aren't among those timed here. Atoms count as bonded within 1.22 times the sum of their covalent radii plus 0.1 Å, and hollows of different stacking aren't told apart.", "search": "The learned potential PET-MAD began 18 scans and 40 guesses with the bonds half made, and refined the lowest, which it also tried at 24 other places. Another learned potential climbed from 32 copies of the lowest tops. DFT tried 3 of the lowest paths, and a lower one may exist. Moves between sites and conformers are taken to be faster than the step. One calculator jumped between all these structures, which is the likely cause of any warning on its trajectory's energy.", "known_errors": ["Against 15 barriers of small molecules on Ru, Rh, Ir and NiAl, derived from measurements (three are those of functionals that match molecular beams, one of them RPBE), the mean absolute error was 0.41 eV (46% of the mean size) in rev-vdW-DF2, 0.50 (55%) in r²SCAN+rVV10, 0.35 (39%) in optB88-vdW and 0.16 (18%) in RPBE. On average rev-vdW-DF2 put the 7 from the gas 0.56 eV (77%) too low, the 5 splittings on the surface 0.29 eV (31%) too low and the 3 recombinations 0.28 eV (22%) too high. In rev-vdW-DF2, 29 differences between them of over 0.2 eV (0.87 on average) were 58% off, and 86% had the right sign. So rev-vdW-DF2 missed our pass mark (0.2 eV and 25%, with differences under 50% off and 85% right in sign). RPBE met it. Trends between faces are barely tested. No measured case had a halogen, a precursor or a large ligand, or was on Mo or a silicide.", "In all 26 whole reactions that were checked against tabulated enthalpies (of metal halides, carbonyls and RuO₄), all four methods put the way from the gaseous precursor to the film too far uphill, by a mean 1.6 to 1.9 eV a molecule (47% to 57% of the mean size). Their spread doesn't show this error, and how it's shared among the steps is unknown.", "A random 162 steps were searched again on PET-MAD alone, about three times as hard and from another seed. In rev-vdW-DF2 its top was over 0.1 eV lower (about 14% of a typical barrier) in 24, and that much higher in 11. Only 10 of the lower ones were converged saddles that lead to the products, and those were at most 0.5 eV lower.", "As a test of the program alone, VASP made r²SCAN+rVV10 single points on the same structures for 1099 steps of smaller fragments without spin. Its barriers differed from our DFT code's by a mean 0.004 eV (0.6% of their mean size), and by at most 0.03."], "outcome": "The top is a saddle that was converged on DFT's forces, with a negative curvature along its mode. DFT relaxations from its two sides gave the structures before and after it. Those could stop at 0.05 eV/Å, so either may be a shelf and no true minimum.", "top_above_the_reactants_eV": {"rev-vdW-DF2": 0.45, "r²SCAN+rVV10": 0.56, "optB88-vdW": 0.46, "RPBE": 0.61, "range": "0.16 eV, 31% of their mean size (0.11 eV without RPBE)"}, "reaction_energy_eV": {"rev-vdW-DF2": 0.01, "r²SCAN+rVV10": 0.04, "optB88-vdW": 0.03, "RPBE": 0.09, "range": "0.08 eV, of values near zero (0.03 eV without RPBE)", "signs": "too near zero to tell"}, "rates": {"about": "By transition-state theory, at kT/h over the highest in free energy of the top and the two sides, with no tunnelling, diffusion or count of equivalent paths. Where two fragments meet, a constant is per site, and is to be multiplied by both coverages. The adsorbate's atoms vibrate harmonically on a rigid slab, with imaginary modes and those under 50 cm⁻¹ raised to that, which understates the entropy of what is loosely bound.", "°C": [200, 300, 400], "forward": {"rev-vdW-DF2_zero_point_change_to_the_top_eV": -0.03, "rev-vdW-DF2_prefactor_over_the_top_at_300_°C_per_s": "2.6e+12", "log10_rate_constant_per_s": {"rev-vdW-DF2": [7.9, 8.7, 9.3], "r²SCAN+rVV10": [6.7, 7.7, 8.4], "optB88-vdW": [7.8, 8.6, 9.2], "RPBE": [6.2, 7.3, 8.1], "range": [1.7, 1.4, 1.2], "range_without_RPBE": [1.2, 1.0, 0.9]}}, "backward": {"rev-vdW-DF2_zero_point_change_to_the_top_eV": -0.01, "rev-vdW-DF2_prefactor_over_the_top_at_300_°C_per_s": "3.7e+12", "log10_rate_constant_per_s": {"rev-vdW-DF2": [8.0, 8.8, 9.4], "r²SCAN+rVV10": [7.1, 8.0, 8.7], "optB88-vdW": [8.0, 8.8, 9.4], "RPBE": [7.2, 8.1, 8.8], "range": [0.9, 0.8, 0.7], "range_without_RPBE": [0.9, 0.8, 0.7]}}}, "in_rev-vdW-DF2": {"apart": {"Al(N(CH3)2)Cl*": "Al to 4 Al; N to 1 Al", "Al(N(CH3)2)*": "Al to 4 Al; N to 1 Al", "Cl*": "Cl to 2 Al"}, "along_the_path": {"before": {"eV_against_the_top_on_the_structures_mesh": -0.5, "parting_Al1–Cl11_Å": 2.15, "bonded": "Al to 4 Al; N to 1 Al"}, "top": {"eV_against_the_top_on_the_structures_mesh": 0.0, "parting_Al1–Cl11_Å": 2.77, "bonded": "Al to 4 Al; N to 1 Al; Cl to 1 Al"}, "after": {"eV_against_the_top_on_the_structures_mesh": -0.36, "parting_Al1–Cl11_Å": 4.23, "bonded": "Al to 4 Al; N to 1 Al; Cl to 1 Al"}}, "at_the_top": {"bonds_to_the_slab_Å": {"Al1–Al(s)": [2.64, 2.65, 2.71, 2.76], "N6–Al(s)": [2.01], "Cl11–Al(s)": [2.3]}, "own_bonds_Å": {"Al1–N6": 2.01, "C2–N6": 1.48, "N6–C7": 1.48, "Al1–Cl11": 2.77}, "bader_charge_e": -1.25, "bader_charges_e": {"Al1": 0.54, "C2": 0.29, "N6": -1.51, "C7": 0.29, "Cl11": -0.86}, "work_function_eV": {"clean": 3.87, "with_it": 3.73}, "largest_move_of_a_slab_atom_Å": 0.45, "wavenumbers_cm-1": "34i 60 83 108 134 192 194 219 233 235 241 275 311 388 479 886 1014 1069 1099 1122 1202 1375 1400 1414 1431 1434 1448 2884 2889 2940 2942 2991 2993", "structure_Å": "Al1 0.00 0.00 1.93; C2 2.32 1.55 2.89; H3 2.16 1.29 3.96; H4 2.89 0.73 2.42; H5 2.91 2.48 2.84; N6 1.02 1.71 2.21; C7 0.25 2.77 2.89; H8 -0.74 2.89 2.42; H9 0.79 3.74 2.84; H10 0.10 2.52 3.95; Cl11 -1.41 -2.35 2.33; Al(s) -1.66 0.91 0.08; Al(s) 1.58 -1.03 0.08; Al(s) 1.06 1.79 0.20; Al(s) -1.07 -1.79 0.12"}}, "run_times": ["a search for a fragment's poses with the learned potential PET-MAD (101 atoms): 692 s on 16 vCPUs (AMD EPYC).", "a search for a step's saddles with the learned potential PET-MAD (101 atoms): 643 s on 16 vCPUs (AMD EPYC).", "rev-vdW-DF2 search for a saddle and its ends in our DFT code, with the learned potential PET-MAD choosing the steps, 2 runs (101 atoms): 562 to 906 s each on 16 vCPUs (AMD EPYC, Intel Xeon).", "rev-vdW-DF2 relaxation of a slab in our DFT code (90 atoms): 31 s on 16 vCPUs (AMD EPYC).", "rev-vdW-DF2 single point on a slab in our DFT code, with a search for lower electronic states, 3 runs (90 to 101 atoms): 22 to 587 s each on 16 vCPUs (AMD EPYC, Intel Xeon).", "r²SCAN+rVV10 single point on a slab in our DFT code, with a search for lower electronic states, 2 runs (90 to 101 atoms): 206 to 209 s each on 16 vCPUs (Intel Xeon).", "optB88-vdW single point on a slab in our DFT code, with a search for lower electronic states, 2 runs (90 to 101 atoms): 64 to 123 s each on 16 vCPUs (AMD EPYC, Intel Xeon).", "RPBE single point on a slab in our DFT code, with a search for lower electronic states, 2 runs (90 to 101 atoms): 136 to 205 s each on 16 vCPUs (Intel Xeon).", "searches for saddles and their ends with a learned potential, and not DFT (101 atoms): 25 s on one shared H100.", "rev-vdW-DF2 force constants of an adsorbate by finite differences in our DFT code, 2 runs (101 atoms): 506 to 1,948 s each on 16 vCPUs (AMD EPYC, Intel Xeon)."]}